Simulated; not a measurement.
{"formula": "W3Al2GeSi3", "space_group": "C2", "property": "Bader charges", "method": {"name": "r²SCAN, with Bader's analysis of the density", "program": "our DFT code", "known_error": "In our tests on over 100 crystals, our DFT code's and VASP's mean charges of an element differed by 0.01 e in the median, and by about 0.3 e at most, in perchlorates, where our DFT code's match a calculation with all the electrons."}, "notes": ["Sites are numbered by element in the order of the structure's list, and are given only where an element's atoms differ by 0.05 e or more.", "A Bader charge is not an oxidation state: in a salt it's usually smaller, and in an alloy it also counts how the atoms share the space.", "Our own script averages the atoms' charges, and gives any maximum of the density on a bond between two like atoms of a non-metal or metalloid to those atoms.", "Electrons between the atoms, as in an electride, count as an atom's unless the density has a maximum there.", "The values leave out spin–orbit coupling."], "values": {"mean_charges_e": {"W": -0.57, "Al": 1.92, "Ge": -0.27, "Si": -0.62}, "charges_of_unlike_sites_e": {"W1": -0.31, "W2": -0.71}, "mean_basin_volumes_Å3": {"W": 18.7, "Al": 5.5, "Ge": 14.2, "Si": 15.3}}, "structure": {"cell": {"a": 4.72, "b": 8.193, "c": 6.591, "beta": 90.09}, "sites": [["W", "2a", 0, 0, 0], ["W", "4c", 0.2479, 0.2476, 0.673], ["Al", "4c", 0.2424, 0.4161, 0.3361], ["Ge", "2a", 0, 0.6596, 0], ["Si", "2a", 0, 0.3412, 0], ["Si", "4c", 0.2517, 0.0802, 0.3379]], "relaxed_in": "r²SCAN", "starting_structure": "a calculated one, made by putting other elements into a structure from the Materials Project or the Crystallography Open Database and relaxing it with the learned potential PET-OMat"}, "ground_state": {"method": "r²SCAN", "program": "our DFT code", "energy_above_hull_meV_per_atom": 34, "magnetic_order": "none"}, "run_times": {"this_property": ["Our DFT code, r²SCAN single point with Bader charges (9 atoms, 648 k-points): 27 s on 16 vCPUs (AMD EPYC)."]}}